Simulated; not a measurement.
{"formula": "C26H20N2", "space_group": "C2", "property": "electric field gradients and quadrupole couplings", "method": {"name": "r²SCAN+rVV10", "program": "dft", "known_error": "In our tests on 74 crystals, 83 quadrupole couplings of various elements lay typically 10% from the measured ones, and within 25% four times in five, though small ones can be far off."}, "notes": ["The gradients are for atoms at rest. Vzz is the tensor's principal value of largest size. A coupling is the size of eQVzz/h, for the isotope's tabulated quadrupole moment Q (Stone, IAEA, INDC(NDS)-0833, 2021). A site's number counts its element's sites in the structure's order.", "Our tests had no ²H, and no ¹⁴N in a molecule. Where water or a CH₃, NH₃ or NH₄ group turns, a measured coupling is an average, and can be far smaller."], "caution": "The crystal's structure or ground state is in some doubt; see the notes after the results.", "values": {"sites": {"C1": {"Vzz_1e21_V_per_m2": 2.96, "asymmetry": 0.05}, "C2": {"Vzz_1e21_V_per_m2": 3.44, "asymmetry": 0.04}, "C3": {"Vzz_1e21_V_per_m2": 2.84, "asymmetry": 0.15}, "C4": {"Vzz_1e21_V_per_m2": 2.37, "asymmetry": 0.49}, "C5": {"Vzz_1e21_V_per_m2": 3.36, "asymmetry": 0.18}, "C6": {"Vzz_1e21_V_per_m2": 2.99, "asymmetry": 0.14}, "C7": {"Vzz_1e21_V_per_m2": 3.1, "asymmetry": 0.07}, "C8": {"Vzz_1e21_V_per_m2": 2.7, "asymmetry": 0.2}, "C9": {"Vzz_1e21_V_per_m2": -2.49, "asymmetry": 0.64}, "C10": {"Vzz_1e21_V_per_m2": 2.71, "asymmetry": 0.2}, "C11": {"Vzz_1e21_V_per_m2": 2.38, "asymmetry": 0.24}, "C12": {"Vzz_1e21_V_per_m2": 0.64, "asymmetry": 0.44}, "C13": {"Vzz_1e21_V_per_m2": 2.79, "asymmetry": 0.32}, "C14": {"Vzz_1e21_V_per_m2": 2.62, "asymmetry": 0.21}, "H1": {"Vzz_1e21_V_per_m2": 2.68, "asymmetry": 0.05, "isotope": "2H", "quadrupole_coupling_size_MHz": 0.186, "highest_NQR_line_MHz": 0.141}, "H2": {"Vzz_1e21_V_per_m2": 2.87, "asymmetry": 0.07, "isotope": "2H", "quadrupole_coupling_size_MHz": 0.198, "highest_NQR_line_MHz": 0.152}, "H3": {"Vzz_1e21_V_per_m2": 2.87, "asymmetry": 0.06, "isotope": "2H", "quadrupole_coupling_size_MHz": 0.198, "highest_NQR_line_MHz": 0.151}, "H4": {"Vzz_1e21_V_per_m2": 2.9, "asymmetry": 0.05, "isotope": "2H", "quadrupole_coupling_size_MHz": 0.2, "highest_NQR_line_MHz": 0.153}, "H5": {"Vzz_1e21_V_per_m2": 2.86, "asymmetry": 0.07, "isotope": "2H", "quadrupole_coupling_size_MHz": 0.197, "highest_NQR_line_MHz": 0.151}, "H6": {"Vzz_1e21_V_per_m2": 2.79, "asymmetry": 0.04, "isotope": "2H", "quadrupole_coupling_size_MHz": 0.193, "highest_NQR_line_MHz": 0.146}, "H7": {"Vzz_1e21_V_per_m2": 2.9, "asymmetry": 0.07, "isotope": "2H", "quadrupole_coupling_size_MHz": 0.2, "highest_NQR_line_MHz": 0.154}, "H8": {"Vzz_1e21_V_per_m2": 2.76, "asymmetry": 0.04, "isotope": "2H", "quadrupole_coupling_size_MHz": 0.191, "highest_NQR_line_MHz": 0.145}, "H9": {"Vzz_1e21_V_per_m2": 2.78, "asymmetry": 0.03, "isotope": "2H", "quadrupole_coupling_size_MHz": 0.192, "highest_NQR_line_MHz": 0.145}, "H10": {"Vzz_1e21_V_per_m2": 2.85, "asymmetry": 0.06, "isotope": "2H", "quadrupole_coupling_size_MHz": 0.197, "highest_NQR_line_MHz": 0.151}, "N": {"Vzz_1e21_V_per_m2": -8.99, "asymmetry": 0.16, "Vzz_axis": "at 57° to its shortest bond (to C)", "isotope": "14N", "quadrupole_coupling_size_MHz": 4.45, "highest_NQR_line_MHz": 3.51}}}, "structure": {"cell": {"a": 19.692, "b": 8.742, "c": 5.22, "beta": 101.27}, "sites": [["C", "2a", 0, 0, 0], ["C", "2a", 0, 0.1608, 0], ["C", "4c", 0.0278, 0.411, 0.1238], ["C", "4c", 0.0414, 0.2494, 0.1968], ["C", "4c", 0.0425, 0.9269, 0.2148], ["C", "4c", 0.0804, 0.0137, 0.4138], ["C", "4c", 0.0809, 0.175, 0.408], ["C", "4c", 0.106, 0.6404, 0.6497], ["C", "4c", 0.1089, 0.5447, 0.4365], ["C", "4c", 0.1645, 0.666, 0.8402], ["C", "4c", 0.1723, 0.476, 0.4218], ["C", "4c", 0.2087, 0.1312, 0.9706], ["C", "4c", 0.2282, 0.5997, 0.8247], ["C", "4c", 0.2306, 0.5031, 0.6136], ["H", "4c", 0.0443, 0.8028, 0.2206], ["H", "4c", 0.057, 0.6921, 0.6663], ["H", "4c", 0.1112, 0.9558, 0.5803], ["H", "4c", 0.1124, 0.2375, 0.5667], ["H", "4c", 0.1608, 0.7395, 1.0049], ["H", "4c", 0.1622, 0.0829, 0.0232], ["H", "4c", 0.1758, 0.4042, 0.2556], ["H", "4c", 0.2009, 0.2543, 0.9394], ["H", "4c", 0.2145, 0.0838, 0.7824], ["H", "4c", 0.2208, 0.9487, 0.4016], ["N", "4c", 0.0518, 0.5362, 0.2315]], "relaxed_in": "r²SCAN+rVV10", "starting_structure": "a measured one from the Crystallography Open Database"}, "ground_state": {"method": "r²SCAN+rVV10", "program": "dft", "energy_above_hull_meV_per_atom": 180, "magnetic_order": "none"}, "notes_on_the_results": {"notes": ["By Löwdin's projections, N's p orbital along the axis of Vzz holds 1.59 electrons, and the two across it 1.15 each on average. These counts move charge from anions to cations, so they compare only between sites with like neighbours, and to about 0.03 electron. In our tests such counts followed large changes of a gradient, but not always those of about 10%.", "The remaining notes are on the crystal's structure and ground state.", "Its volume ends 8% smaller and its cell's c ends 6% shorter than in the measured structure from which it began. The calculation leaves out thermal and zero-point expansion.", "In our tests on crystals of molecules, so narrow a gap in r²SCAN+rVV10 was typically 25 to 40% narrower than HSE06's, which may itself be too narrow."]}, "run_times": {"this_property": ["r²SCAN+rVV10 single point with electric field gradients (48 atoms, 105 k-points): 19 s on 16 vCPUs (AMD EPYC).", "r²SCAN+rVV10 single point (48 atoms, 105 k-points): 39 s on 16 vCPUs (AMD EPYC).", "Together these used 15 vCPU-minutes."]}}